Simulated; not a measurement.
{"formula": "GaAs", "space_group": "P4_2/mnm", "property": "Seebeck coefficient against doping and temperature", "of": {"carriers": "electrons"}, "method": {"name": "Boltzmann equation at a constant relaxation time, on r²SCAN's bands with spin–orbit coupling and without rVV10", "program": "The DFT code and BoltzTraP2 26.3.1", "known_error": "In our tests on 18 doped crystals with gaps under 1 eV in r²SCAN, it missed 76 measured coefficients by 24 μV/K in the median, and nine in ten by under 100."}, "notes": ["BoltzTraP2 interpolated the bands from 131 k-points that symmetry leaves distinct, and misses further points near the edges by about 1 meV.", "Each mass is that of one parabolic band with as many electrons and the same conductivity or Seebeck coefficient. Those are of the electrons alone, and count the undoped crystal's own among them.", "The values without an axis are for grains of all orientations side by side.", "While one sign of carrier conducts, the coefficient depends on how the relaxation time changes with energy, and not on its length. The second set of values has scattering in proportion to the density of states, which in doped crystals missed measurements by more, nearly always falling short, and sometimes had the wrong sign.", "Doping only moves the Fermi level in the static crystal's bands, which is crude at 10²¹ per cm³. Phonon drag and polarons are left out, and whether the crystal can be so doped or so heated isn't calculated."], "caution": "Some of these results are doubtful; see the notes after them.", "values": {"net_doping_per_cm3": [1e+18, 1e+19, 1e+20, 1e+21], "seebeck_coefficient_microvolt_per_K": {"300 K": [-372, -185, -59, null], "600 K": [-470, -276, -118, null], "900 K": [-528, -346, -179, -100]}, "seebeck_coefficient_with_scattering_by_density_of_states_microvolt_per_K": {"300 K": [-320, -140, -31, null], "600 K": [-410, -218, -59, null], "900 K": [-456, -266, -90, -7]}, "seebeck_coefficient_by_axis_microvolt_per_K": {"a": {"300 K": [-371, -185, -58, null], "600 K": [-468, -274, -114, null], "900 K": [-523, -341, -171, -94]}, "c": {"300 K": [-373, -187, -62, null], "600 K": [-477, -284, -130, null], "900 K": [-545, -365, -202, -110]}}, "conductivity_over_relaxation_time_1e18_per_ohm_m_s": {"300 K": [0.12, 1.2, 11, null], "600 K": [0.11, 1.1, 11, null], "900 K": [0.11, 1.1, 10, 78]}, "conductivity_over_relaxation_time_by_axis_1e18_per_ohm_m_s": {"a": {"300 K": [0.14, 1.4, 13, null], "600 K": [0.13, 1.3, 12, null], "900 K": [0.13, 1.2, 11, 78]}, "c": {"300 K": [0.079, 0.78, 7.8, null], "600 K": [0.078, 0.78, 7.7, null], "900 K": [0.08, 0.78, 7.8, 78]}}, "undoped_seebeck_coefficient_microvolt_per_K": {"600 K": -399, "900 K": -293}, "undoped_seebeck_coefficient_with_scattering_by_density_of_states_microvolt_per_K": {"600 K": -598, "900 K": -438}, "undoped_seebeck_coefficient_by_axis_microvolt_per_K": {"a": {"600 K": -404, "900 K": -294}, "c": {"600 K": -384, "900 K": -290}}, "undoped_conductivity_over_relaxation_time_1e18_per_ohm_m_s": {"600 K": 0.00057, "900 K": 0.022}, "undoped_conductivity_over_relaxation_time_by_axis_1e18_per_ohm_m_s": {"a": {"600 K": 0.00066, "900 K": 0.025}, "c": {"600 K": 0.0004, "900 K": 0.016}}, "undoped_carriers_of_each_sign_per_cm3": {"600 K": 3600000000000000.0, "900 K": 1.5e+17}, "fermi_level_above_the_conduction_band_bottom_eV": {"300 K": [-0.05, 0.03, 0.19, null], "600 K": [-0.15, -0.02, 0.17, null], "900 K": [-0.28, -0.1, 0.13, 0.49]}, "conductivity_mass_in_electron_masses": {"300 K": [0.24, 0.24, 0.25, null], "600 K": [0.25, 0.25, 0.26, null], "900 K": [0.26, 0.26, 0.28, 0.36]}, "seebeck_mass_in_electron_masses": {"300 K": [0.39, 0.39, 0.43, null], "600 K": [0.42, 0.42, 0.48, null], "900 K": [0.48, 0.49, 0.57, 1.2]}, "highest_power_factor_over_relaxation_time_1e10_W_per_m_K2_s": {"300 K": 11, "600 K": 39, "900 K": 78}, "doping_at_that_power_factor_per_cm3": {"300 K": 8e+20, "600 K": 9e+20, "900 K": 1e+21}, "seebeck_coefficient_at_that_power_factor_microvolt_per_K": {"300 K": -39, "600 K": -72, "900 K": -100}, "with_a_coefficient_of_at_least_100_microvolt_per_K": {"highest_power_factor_over_relaxation_time_1e10_W_per_m_K2_s": {"300 K": 4.5, "600 K": 16}, "doping_at_that_power_factor_per_cm3": {"300 K": 3e+19, "600 K": 2e+20}, "seebeck_coefficient_at_that_power_factor_microvolt_per_K": {"300 K": -113, "600 K": -100}}, "gap_of_these_bands_eV": 0.91}, "structure": {"cell": {"a": 6.891, "c": 3.998}, "sites": [["Ga", "4f", 0.1755, 0.1755, 0], ["As", "4g", 0.1832, 0.8168, 0]], "relaxed_in": "r²SCAN+rVV10", "starting_structure": "a calculated one from the Alexandria database"}, "ground_state": {"method": "r²SCAN+rVV10", "program": "dft", "energy_above_hull_meV_per_atom": 94, "magnetic_order": "none"}, "notes_on_the_results": {"notes": ["The undoped crystal's own electrons and holes change the coefficient by 10 μV/K or more up to 10¹⁸ per cm³ at 900 K, and the second set's often at heavier doping and lower temperature too. Those values hang on the gap, and on giving electrons and holes the same relaxation time. r²SCAN usually makes a gap too narrow. HSE06 gives these bands a gap of 1.24 eV.", "The bands have a gap of 0.91 eV, against a gap of 1.01 eV without spin–orbit coupling.", "Within 0.3 eV of their bottom, the conduction bands have minima at A (one valley, shared by 2 bands) and at Γ (one valley, 0.09 eV higher). Valleys with a barrier of under 15 meV between them count as one.", "The undoped values hang on the gap, and the coefficient above all on the assumption that electrons and holes have the same relaxation time. At 600 K they hold only for a perfect crystal, since a real one's defects can outnumber so few carriers. At 300 K the gap is too wide for the sums to give them.", "A null Seebeck coefficient at one doping is where the Fermi level would lie over 0.5 eV beyond the gap, which wasn't calculated.", "The highest power factor is sought among the dopings of 10¹⁷ to 10²¹ per cm³ that give the coefficient the carriers' own sign, and leave the Fermi level within 0.5 eV of the gap. At 300, 600 and 900 K it is still rising at one of those limits. At 300 and 600 K its coefficient is under 100 μV/K in size, so the carriers' own conduction of heat would leave a poor thermoelectric.", "The remaining notes are on the crystal's structure and ground state.", "The crystal lies 94 meV per atom above another structure of this formula, a measured one (COD 9008845) in space group F-43m.", "At its size, the gap in r²SCAN+rVV10 is typically 20 to 40% too narrow, by our tests, and can be under half the real one."]}, "run_times": {"this_property": ["r²SCAN single point, 2 runs (8 atoms): 7 s (48 k-points) and 11 s (192 k-points) on 4 vCPUs (AMD EPYC).", "r²SCAN single point with band energies, 3 runs (8 atoms, 48 k-points): from 6 s (bands at 6 k-points) to 12 s (bands at 53 k-points) on 4 vCPUs (AMD EPYC), summing to 26 s.", "r²SCAN+SOC single point with band energies, 3 runs (8 atoms, 48 k-points): from 11 s (bands at 42 k-points) to 33 s (bands at 78 k-points) on 16 vCPUs (Intel Xeon), summing to 57 s.", "r²SCAN+SOC single point with band energies (8 atoms, 48 k-points, bands at 6 k-points): 11 s on 4 vCPUs (AMD EPYC).", "BoltzTraP2, band interpolation and Boltzmann transport (8 atoms, 8 bands, 131 irreducible k-points): 8 s on 4 vCPUs (AMD EPYC).", "BoltzTraP2, band interpolation and search for valleys (8 atoms, 8 bands, 131 irreducible k-points): 7 s on 4 vCPUs (AMD EPYC).", "Together these used 20 vCPU-minutes."]}}